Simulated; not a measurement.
{"formula": "LaPdAuAl2", "space_group": "P4/nmm", "property": "orbital make-up of the electronic states", "method": {"name": "r²SCAN, with Löwdin's projections of the states", "program": "our DFT code", "known_error": "In our tests on 61 crystals, our DFT code and VASP agreed within 0.05 eV on a centre and 1 point on a share nine times in ten, but another choice of orbitals often changes a share by 10 to 60% of itself, and typically moves a centre by 0.1 eV, or by 0.3 for an early metal's d and 0.7 for a metal's p."}, "notes": ["Our DFT code projects the states on free atoms' orbitals, made orthogonal by Löwdin's method, and our own script averages over energy, so counts and shares are approximate.", "A shell's centre is the mean energy of the middle 80% of its filled states, over all its element's atoms, and its marks are the means around their 10% and 90% points. Its count includes its share of the bonds, so a formally empty shell has one too.", "Energies are from the Fermi level, and states are counted down to −12 eV, or −17 for La 5d and Al 3p. A shell may have gaps between its marks, so its centre is a mean and needn't be a level. Weight in a distant band can pull a mark far out, and the centre too.", "Densities of states are of both spins, and are converged to about 5%, except beside narrow peaks and in dips. Those at the Fermi level are averaged over about 0.1 eV, so beside a steep edge they take in its tail.", "The rest of the states lies in shells that aren't named, such as most elements' outer s, or in no orbital, as between the atoms. Most metals' empty p shells aren't projected on, so their neighbours' counts and shares take in part of that weight.", "The d shell of La is wide enough to take in part of the neighbours' states, so its weight in the filled states and at the Fermi level can be too high.", "The f shell of La is empty in the free atom, so its count is mixed in from other states, and its weight in the filled states and at the Fermi level depends much on the projection.", "These states are calculated without spin–orbit coupling, which would split Au 5d."], "structure": {"origin_choice": 2, "cell": {"a": 4.441, "c": 10.317}, "sites": [["La", "2c", 0.25, 0.25, 0.2507], ["Pd", "2c", 0.25, 0.25, 0.623], ["Au", "2a", 0.75, 0.25, 0], ["Al", "2b", 0.75, 0.25, 0.5], ["Al", "2c", 0.25, 0.25, 0.865]], "relaxed_in": "r²SCAN", "starting_structure": "a calculated one from the Open Quantum Materials Database"}, "values": {"filled_shells": {"La 5d": {"electrons_per_atom": 2.1, "centre_eV": -2.22, "lower_mark_eV": -6.2, "upper_mark_eV": -0.2}, "La 4f": {"electrons_per_atom": 0.1, "centre_eV": -1.81, "lower_mark_eV": -5.2, "upper_mark_eV": -0.1}, "Pd 4d": {"electrons_per_atom": 9.3, "centre_eV": -3.61, "lower_mark_eV": -4.7, "upper_mark_eV": -2.5}, "Au 5d": {"electrons_per_atom": 9.6, "centre_eV": -5.21, "lower_mark_eV": -6.5, "upper_mark_eV": -3.8}, "Al 3p": {"electrons_per_atom": 2.2, "centre_eV": -2.69, "lower_mark_eV": -6.2, "upper_mark_eV": -0.3}}, "states_at_the_fermi_level_per_eV_per_atom": 0.7, "mean_states_per_eV_per_atom_in_ranges_from_the_fermi_level": {"−1.5 to 0 eV": 0.53, "−0.3 to 0 eV": 0.75, "0 to 0.3 eV": 0.68, "0 to 1.5 eV": 0.42}, "shares_at_the_fermi_level_percent": {"Al 3p": 41, "La 5d": 34, "Pd 4d": 6, "Au 5d": 4, "La 4f": 3, "the rest": 12}, "states_at_the_fermi_level_per_eV_per_atom_of_its_element": {"La 5d": 1.19, "La 4f": 0.1, "Pd 4d": 0.22, "Au 5d": 0.12, "Al 3p": 0.72}}, "ground_state": {"method": "r²SCAN", "program": "our DFT code", "energy_above_hull_meV_per_atom": 42, "magnetic_order": "none"}, "notes_on_the_results": {"notes": ["Within 1.5 eV of the Fermi level the density of states, per eV and atom and averaged over about 0.1 eV, is highest (0.75) at −0.25 eV. It stays above half of that from −1.13 to +0.53 eV. Within 1.5 eV of the Fermi level it is lowest (0.28) at +1.20 eV.", "The remaining notes are on the crystal's structure and ground state.", "The crystal lies 42 meV per atom above another structure of this formula, one from OQMD in space group P4/nmm too but with its atoms arranged differently."]}, "run_times": {"this_property": ["Our DFT code, r²SCAN single point with density of states (10 atoms, 256 k-points, 1,575-point k-mesh for the density of states): 16 s on 16 vCPUs (AMD EPYC)."]}}